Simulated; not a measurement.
{"series": "Ions by the loss of Cl from MCl5(thf), in the gas", "what_changes": "the central atom, M", "about": "These values are gathered from the members' own records, and the series may have further members that aren't given here. A pair of members is compared in the methods that have both. The methods disagree on it if two put it in opposite orders, each by more than any stated margin, and it's otherwise too close to tell if one is within that margin. Signs are counted likewise. A percentage is null where the mean size is within the margin. Agreement between methods doesn't show that they're right.", "quantities": [{"quantity": "the threshold at 0 K of dissociative attachment, with the electron on what is lost, in eV", "methods_and_checks": ["A threshold is the least energy that an electron has to bring for the parts at rest, with no barrier or resonance calculated, and a negative one means that the step gives out energy. Single points in PySCF, in a triple-zeta basis with diffuse functions (quadruple zeta for CCSD(T)), on ωB97X-D3(BJ) structures, with a shared spin–orbit shift and, unless the value is vertical, zero-point energy. A member may never have been made. Each ion has the lowest form that any start reached. Other isomers weren't searched for, and may lie lower. Thresholds of attachment aren't checked against measurements."], "members": [{"member": "e⁻ + NbCl5(thf) → NbCl4(thf) + Cl⁻", "ωB97M-V": -0.87, "PBE0-D3(BJ)": -0.64, "r²SCAN-D4": -0.44, "B2GP-PLYP-D3(BJ)": -0.48}, {"member": "e⁻ + TaCl5(thf) → TaCl4(thf) + Cl⁻", "ωB97M-V": -0.01, "PBE0-D3(BJ)": 0.18, "r²SCAN-D4": 0.31, "B2GP-PLYP-D3(BJ)": 0.31}, {"member": "e⁻ + MoCl5(thf) → MoCl4(thf) + Cl⁻", "ωB97M-V": -1.98, "PBE0-D3(BJ)": -1.69, "r²SCAN-D4": -1.47, "B2GP-PLYP-D3(BJ)": -1.52}, {"member": "e⁻ + WCl5(thf) → WCl4(thf) + Cl⁻", "ωB97M-V": -0.94, "PBE0-D3(BJ)": -0.69, "r²SCAN-D4": -0.54, "B2GP-PLYP-D3(BJ)": -0.59}], "agreement": {"margin": 0.05, "all methods": {"on_each_member's_sign": {"agree": 3, "disagree": 0, "too_close_to_tell": 1}, "on_each_pair's_order": {"agree": 5, "disagree": 0, "too_close_to_tell": 1}}, "PBE0-D3(BJ) against ωB97M-V": {"on_each_member's_sign": {"agree": 3, "disagree": 0, "too_close_to_tell": 1}, "on_each_pair's_order": {"agree": 5, "disagree": 0, "too_close_to_tell": 1}, "mean_difference": 0.24, "mean_absolute_difference_as_percent_of_the_mean_size": 25.3, "mean_absolute_difference_in_changes_between_members_as_percent_of_their_mean_size": 5.4}, "r²SCAN-D4 against ωB97M-V": {"on_each_member's_sign": {"agree": 3, "disagree": 0, "too_close_to_tell": 1}, "on_each_pair's_order": {"agree": 6, "disagree": 0}, "mean_difference": 0.415, "mean_absolute_difference_as_percent_of_the_mean_size": 43.7, "mean_absolute_difference_in_changes_between_members_as_percent_of_their_mean_size": 10.0}, "B2GP-PLYP-D3(BJ) against ωB97M-V": {"on_each_member's_sign": {"agree": 3, "disagree": 0, "too_close_to_tell": 1}, "on_each_pair's_order": {"agree": 6, "disagree": 0}, "mean_difference": 0.38, "mean_absolute_difference_as_percent_of_the_mean_size": 40.0, "mean_absolute_difference_in_changes_between_members_as_percent_of_their_mean_size": 7.7}}}, {"quantity": "the threshold at 0 K of dissociative ionisation, in eV", "methods_and_checks": ["A threshold is the least energy that an electron has to bring for the parts at rest, with no barrier or resonance calculated, and a negative one means that the step gives out energy. Single points in PySCF, in a triple-zeta basis with diffuse functions (quadruple zeta for CCSD(T)), on ωB97X-D3(BJ) structures, with a shared spin–orbit shift and, unless the value is vertical, zero-point energy. A member may never have been made. Each ion has the lowest form that any start reached. Other isomers weren't searched for, and may lie lower. The check that follows covers only the members that are marked as within it. On 16 measured thresholds of dissociative ionisation (of halomethanes, three hydrides and three carbonyls), ωB97M-V is off by a mean of 0.25 eV (2.1%), which passes the limit of 3% that was set beforehand, as do its trends."], "members": [{"member": "e⁻ + NbCl5(thf) → NbCl4(thf)⁺ + Cl + 2 e⁻", "ωB97M-V": 10.0, "PBE0-D3(BJ)": 9.96, "r²SCAN-D4": 10.0, "B2GP-PLYP-D3(BJ)": 9.97}, {"member": "e⁻ + TaCl5(thf) → TaCl4(thf)⁺ + Cl + 2 e⁻", "ωB97M-V": 10.15, "PBE0-D3(BJ)": 10.09, "r²SCAN-D4": 10.12, "B2GP-PLYP-D3(BJ)": 10.11}, {"member": "e⁻ + MoCl5(thf) → MoCl4(thf)⁺ + Cl + 2 e⁻", "ωB97M-V": 9.81, "PBE0-D3(BJ)": 9.78, "r²SCAN-D4": 9.82, "B2GP-PLYP-D3(BJ)": 9.78}, {"member": "e⁻ + WCl5(thf) → WCl4(thf)⁺ + Cl + 2 e⁻", "ωB97M-V": 10.06, "PBE0-D3(BJ)": 10.02, "r²SCAN-D4": 10.04, "B2GP-PLYP-D3(BJ)": 10.02}], "agreement": {"margin": 0.05, "all methods": {"on_each_member's_sign": {"agree": 4, "disagree": 0}, "on_each_pair's_order": {"agree": 5, "disagree": 0, "too_close_to_tell": 1}}, "PBE0-D3(BJ) against ωB97M-V": {"on_each_member's_sign": {"agree": 4, "disagree": 0}, "on_each_pair's_order": {"agree": 6, "disagree": 0}, "mean_difference": -0.0425, "mean_absolute_difference_as_percent_of_the_mean_size": 0.4, "mean_absolute_difference_in_changes_between_members_as_percent_of_their_mean_size": 8.3}, "r²SCAN-D4 against ωB97M-V": {"on_each_member's_sign": {"agree": 4, "disagree": 0}, "on_each_pair's_order": {"agree": 5, "disagree": 0, "too_close_to_tell": 1}, "mean_difference": -0.01, "mean_absolute_difference_as_percent_of_the_mean_size": 0.1, "mean_absolute_difference_in_changes_between_members_as_percent_of_their_mean_size": 13.0}, "B2GP-PLYP-D3(BJ) against ωB97M-V": {"on_each_member's_sign": {"agree": 4, "disagree": 0}, "on_each_pair's_order": {"agree": 5, "disagree": 0, "too_close_to_tell": 1}, "mean_difference": -0.035, "mean_absolute_difference_as_percent_of_the_mean_size": 0.3, "mean_absolute_difference_in_changes_between_members_as_percent_of_their_mean_size": 3.7}}}, {"quantity": "the threshold at 0 K of dissociative attachment, with the electron on what remains, in eV", "methods_and_checks": ["A threshold is the least energy that an electron has to bring for the parts at rest, with no barrier or resonance calculated, and a negative one means that the step gives out energy. Single points in PySCF, in a triple-zeta basis with diffuse functions (quadruple zeta for CCSD(T)), on ωB97X-D3(BJ) structures, with a shared spin–orbit shift and, unless the value is vertical, zero-point energy. A member may never have been made. Each ion has the lowest form that any start reached. Other isomers weren't searched for, and may lie lower. Thresholds of attachment aren't checked against measurements."], "members": [{"member": "e⁻ + NbCl5(thf) → NbCl4(thf)⁻ + Cl", "note": "ωB97M-V lies 0.34 eV outside the other functionals' range for this value, so the main value is unsure. In smaller compounds of transition metals where it did so, CCSD(T) usually lay towards the others.", "ωB97M-V": 0.47, "PBE0-D3(BJ)": 0.81, "r²SCAN-D4": 1.17, "B2GP-PLYP-D3(BJ)": 1.01}, {"member": "e⁻ + TaCl5(thf) → TaCl4(thf)⁻ + Cl", "ωB97M-V": 2.1, "PBE0-D3(BJ)": 2.37, "r²SCAN-D4": 2.61, "B2GP-PLYP-D3(BJ)": 2.55}, {"member": "e⁻ + MoCl5(thf) → MoCl4(thf)⁻ + Cl", "note": "ωB97M-V lies 0.46 eV outside the other functionals' range for this value, so the main value is unsure. In smaller compounds of transition metals where it did so, CCSD(T) usually lay towards the others.", "ωB97M-V": -1.14, "PBE0-D3(BJ)": -0.67, "r²SCAN-D4": -0.25, "B2GP-PLYP-D3(BJ)": -0.48}, {"member": "e⁻ + WCl5(thf) → WCl4(thf)⁻ + Cl", "note": "ωB97M-V lies 0.38 eV outside the other functionals' range for this value, so the main value is unsure. In smaller compounds of transition metals where it did so, CCSD(T) usually lay towards the others.", "ωB97M-V": 0.64, "PBE0-D3(BJ)": 1.03, "r²SCAN-D4": 1.34, "B2GP-PLYP-D3(BJ)": 1.14}], "agreement": {"margin": 0.05, "all methods": {"on_each_member's_sign": {"agree": 4, "disagree": 0}, "on_each_pair's_order": {"agree": 6, "disagree": 0}}, "PBE0-D3(BJ) against ωB97M-V": {"on_each_member's_sign": {"agree": 4, "disagree": 0}, "on_each_pair's_order": {"agree": 6, "disagree": 0}, "mean_difference": 0.367, "mean_absolute_difference_as_percent_of_the_mean_size": 33.8, "mean_absolute_difference_in_changes_between_members_as_percent_of_their_mean_size": 6.6}, "r²SCAN-D4 against ωB97M-V": {"on_each_member's_sign": {"agree": 4, "disagree": 0}, "on_each_pair's_order": {"agree": 6, "disagree": 0}, "mean_difference": 0.7, "mean_absolute_difference_as_percent_of_the_mean_size": 64.4, "mean_absolute_difference_in_changes_between_members_as_percent_of_their_mean_size": 11.5}, "B2GP-PLYP-D3(BJ) against ωB97M-V": {"on_each_member's_sign": {"agree": 4, "disagree": 0}, "on_each_pair's_order": {"agree": 6, "disagree": 0}, "mean_difference": 0.537, "mean_absolute_difference_as_percent_of_the_mean_size": 49.4, "mean_absolute_difference_in_changes_between_members_as_percent_of_their_mean_size": 6.8}}}]}